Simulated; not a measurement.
{"formula": "In2VO5", "space_group": "Cmcm", "property": "magnetic ordering temperature, exchange couplings and magnons", "method": {"name": "r²SCAN+U (U = 1 eV on V) fit to collinear orders' energies, with a classical Monte Carlo", "program": "The DFT code and UppASD 6.0.2", "known_error": "On oxides and fluorides with a U it was mostly too low, and came within a quarter of the measured ordering temperature for 7 of 9 in our first test but only 1 of 11 in a second, where it gave 0.1 to 2 times the measured one, and it was far too high for a ferromagnetic iodide."}, "notes": ["The couplings are from the energies of collinear orders, with the relaxed crystal held. 14 runs were made, in cells of up to 32 atoms. The k-meshes have 24 to 48 points.", "The magnons are from linear spin-wave theory without anisotropy.", "The Curie–Weiss temperature is much rougher than an ordering temperature, and can have the wrong sign where couplings compete.", "A coupling's neighbours are the number of such pairs that an atom of its first site has, on average.", "With the same couplings, quantum spins S would have mean-field and Curie–Weiss temperatures (S + 1)/S times as large as these classical ones.", "With a U the couplings and magnons may still be too strong. Classical spins order too low, which can hide that in the temperature.", "The remaining notes are on the crystal's structure and ground state.", "r²SCAN+U can choose the wrong magnetic order, or give one to a crystal that really has none.", "A U can give moments to a compound with one d electron that really has none, as it does the metal SrVO₃, and VO₂, whose ions really pair."], "values": {"neel_temperature_K": 7.2, "mean_field_temperature_K": 9.7, "curie_weiss_temperature_K": 3.2, "model_keeps_the_order": true, "magnon_bandwidth_meV": 7.2, "fastest_magnon_speed_km_per_s": 1.6, "slowest_magnon_speed_km_per_s": 1.1, "mean_spins_with_what_they_induce_μB": {"V": 1.0}, "chief_couplings": [{"pair": "V–V", "distance_Å": 3.79, "neighbours": 2, "spins": "parallel", "J_meV": 0.55}, {"pair": "V–V", "distance_Å": 5.69, "neighbours": 4, "spins": "opposed", "J_meV": -0.05}, {"pair": "V–V", "distance_Å": 5.79, "neighbours": 4, "spins": "parallel", "J_meV": 0.14}, {"pair": "V–V", "distance_Å": 6.29, "neighbours": 2, "spins": "opposed", "J_meV": -0.25}, {"pair": "V–V", "distance_Å": 7.34, "neighbours": 4, "spins": "opposed", "J_meV": -0.03}]}, "structure": {"cell": {"a": 3.791, "b": 10.731, "c": 10.344}, "sites": [["In", "8f", 0, 0.1393, 0.0665], ["V", "4c", 0, 0.8334, 0.25], ["O", "4c", 0, 0.2854, 0.25], ["O", "8f", 0, 0.0492, 0.6211], ["O", "8f", 0, 0.2926, 0.5933]], "relaxed_in": "r²SCAN+U (U = 1 eV on V)", "starting_structure": "a calculated one from the Alexandria database"}, "ground_state": {"method": "r²SCAN+U", "program": "dft", "energy_above_hull_meV_per_atom": 92, "magnetic_order": "antiferromagnetic"}, "notes_on_the_results": {"notes": ["They are fitted to E = −Σ J e·e over pairs of unit vectors, so a positive J favours parallel spins. There are 5 couplings, out to 7.3 Å, which take in those of longer bonds. The fit misses the energies by 0.00 meV per spin, where those energies span 2.0 meV per spin.", "All of one atom's couplings add up to: V +2.51 meV. In such a sum each counts as positive where it favours this order. In the model, parallel spins lie 0.83 meV per spin above this order, with the structure held.", "In the model this order is stable against every small turn, so no spiral, canting or other order lies lower.", "The remaining notes are on the crystal's structure and ground state.", "Another structure of this formula, one from the Materials Project in space group Pna2_1, lies 92 meV per atom below the crystal."]}, "run_times": {"this_property": ["r²SCAN+U single point, 7 runs (spin-polarised): from 15 s (16 atoms, 48 k-points) to 42 s (32 atoms, 24 k-points) on 4 vCPUs (AMD EPYC), summing to 3.8 min.", "r²SCAN+U single point, 7 runs (32 atoms, 24 k-points, spin-polarised): 9 to 17 s each on 16 vCPUs (AMD EPYC), summing to 91 s.", "UppASD, classical Heisenberg Monte Carlo temperature scan with the model's ground state and spin waves (4 spins and 32 couplings per cell, supercells of some thousands of spins): 28 s on 16 vCPUs (AMD EPYC).", "Together these used 47 vCPU-minutes."]}}